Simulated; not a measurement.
{"molecule": "GeF3", "what": "The cross section and rate for the ionisation of trifluorogermyl radical by electrons, with its polarisability, in the gas", "formula": "F3Ge", "about": "Each species is calculated as one molecule in vacuum, in its lowest form found. Molecules are chosen to fill series, and some have never been made.", "series": ["The ions of MF3, in the gas", "The ions of GeF2X, in the gas", "The ions of GeX3, in the gas", "The ions of GeH₃₋ₙFₙ, in the gas", "The ions of GeMe₃₋ₙFₙ, in the gas", "The ions of GeFₙ, in the gas", "The ions of GeF₃₋ₙClₙ, in the gas", "The ions of GeF₃₋ₙBrₙ, in the gas", "The ions of GeF₃₋ₙIₙ, in the gas", "The ions of GeF₃₋ₙ(NH2)ₙ, in the gas", "The ions of GeF₃₋ₙ(OH)ₙ, in the gas"], "method": {"structure": "The lowest form found of the neutral, a doublet, from starts that the learned potential OrbMol-v2 proposed. It was relaxed in ωB97X-D3(BJ), in PySCF.", "cross_section": "The binary-encounter-Bethe (BEB) model of Kim and Rudd (Phys. Rev. A 50, 3954), a formula with no fitted constant, on the binding and kinetic energies of Hartree–Fock orbitals from PySCF 2.15.1. Those are in def2-TZVP. The level with the largest share (95%) of the orbital that ωB97X-D3(BJ)'s ion lacks is moved to ωB97M-V's vertical ionisation energy, as is any that lies above that, and the others keep Hartree–Fock's energies, which are often too deep. The rates depend strongly on those levels, so they're rougher than the peak. It's the total over all the ions that a collision gives, but leaves out excitation followed by autoionisation. Orbitals of like energies are listed together. Atoms beyond Ne have that basis uncontracted, and SBKJC core potentials, after Huo and Kim (Chem. Phys. Lett. 319, 576). Ionisation from those cores is left out.", "on_G₀W₀'s_levels": "The same sum, on ωB97X-D3(BJ)'s orbitals in that basis, with their binding energies from PySCF's G₀W₀ (density-fitted, by analytic continuation), and with no level moved. Each estimates a band of the photoelectron spectrum, without spin–orbit coupling, though beyond about 20 eV a real band often breaks up into satellites. Levels that DFT puts deeper than 40 eV only keep DFT's energies, and are marked so. A level's make-up is Löwdin's, in the free atoms' orbitals. Each spin has levels of its own, which only roughly stand for the ion's multiplets.", "dipole_and_polarisability": "ωB97M-V without its VV10 term, in PySCF, with all electrons in x2c-TZVPPall and diffuse functions. The polarisability is the electronic part alone, from the dipole in small static fields."}, "checks_against_measurements": ["On 13 measured peak cross sections of main-group molecules (etchants, CO2 and halides of Si, Ga, Ge and Sn), BEB on Hartree–Fock's levels is off by a mean of 1.54 Å² (20.6%), and it misses the limits that were set beforehand (20% in values, 50% in their differences, and 85% of those with the right sign). Its mean signed error is -9.8%, and its largest is 3.71 Å². Its differences between related molecules are 38% off, and 10 of the 11 that are clearly not zero have the right sign. On those 13, BEB on G₀W₀'s levels is off by 22.7%, and misses the limits too. On 7 more (alcohols, oxides of nitrogen and C2H2), which are too few to judge, the two are off by 12.5% and 20.6%, or 16.1% and 19.5% with a rough value for SiMe4.", "The rates, and the cross sections away from the peak, aren't checked.", "On 240 measured photoelectron bands up to 20 eV, of 50 small closed-shell molecules with no metal (matched in order), G₀W₀ is off by a mean of 0.24 eV (1.6%) and at most 1.0 eV, which passes the limit of 3% that was set beforehand. On 58 measured first bands of closed shells, many with heavy atoms, G₀W₀ is off by a mean of 0.15 eV (1.3%) and at most 0.5 eV, which passes the limit of 3% that was set beforehand. Radicals' aren't checked.", "On 16 measured polarisabilities (of hydrides, halides, three metallocenes and OsO4), ωB97M-V is off by a mean of 0.31 Å³ (3.6%), which passes the limit of 6% that was set beforehand, as do its trends. It had no case like this one, so this counts as unchecked."], "vertical_ionisation_energy_eV": {"ωB97M-V": 11.49, "PBE0-D3(BJ)": 11.51, "r²SCAN-D4": 11.45, "B2GP-PLYP-D3(BJ)": 11.47, "CCSD(T)": 11.47}, "Hartree–Fock_orbitals_[binding_eV,kinetic_eV,electrons]": [[12.7, 39.2, 1, "moved to the ionisation energy"], [17.7, 84.7, 8], [18.4, 80.3, 3], [19.0, 74.6, 3], [19.7, 76.9, 2], [21.6, 62.0, 1], [22.7, 58.3, 1], [43.0, 104.1, 5], [43.8, 100.1, 1], [715.8, 1013.4, 6]], "BEB_cross_section_Å²": {"12 eV": 0.0209, "15 eV": 0.15, "20 eV": 0.573, "30 eV": 2.22, "50 eV": 4.05, "70 eV": 4.85, "100 eV": 5.22, "200 eV": 4.8, "500 eV": 3.18, "1000 eV": 2.02}, "its_peak": {"eV": 112, "Å²": 5.25}, "BEB_rate_coefficient_for_Maxwellian_electrons_m³_per_s": {"kT = 2 eV": {"value": 2.3e-17, "with_the_methods'_highest_and_lowest_ionisation_energies": [2.3e-17, 2.3e-17]}, "kT = 3 eV": {"value": 2.7e-16, "with_the_methods'_highest_and_lowest_ionisation_energies": [2.7e-16, 2.7e-16]}, "kT = 5 eV": {"value": 2.7e-15, "with_the_methods'_highest_and_lowest_ionisation_energies": [2.7e-15, 2.7e-15]}, "kT = 10 eV": {"value": 2.1e-14, "with_the_methods'_highest_and_lowest_ionisation_energies": [2.1e-14, 2.1e-14]}}, "on_G₀W₀'s_levels": {"G₀W₀_levels_[binding_eV,kinetic_eV,electrons,make-up]": [[11.7, 47.8, 1, "37% Ge 4s, 36% F 2p"], [15.5, 87.6, 4, "100% F 2p"], [15.7, 85.1, 4, "99% F 2p"], [16.1, 83.0, 2, "99% F 2p"], [16.4, 73.2, 1, "87% F 2p"], [17.0, 73.7, 3, "87% F 2p"], [17.6, 77.4, 2, "89% F 2p"], [19.8, 60.6, 1, "66% F 2p, 24% Ge 4s"], [20.4, 56.9, 1, "60% F 2p, 30% Ge 4s"], [37.0, 104.7, 5, "89% F 2s"], [37.8, 98.8, 1, "85% F 2s"], [674.1, 1012.9, 6, "100% F 1s", "DFT's"]], "BEB_cross_section_Å²": {"12 eV": 0.0114, "15 eV": 0.121, "20 eV": 1.01, "30 eV": 2.97, "50 eV": 5.02, "70 eV": 5.85, "100 eV": 6.21, "200 eV": 5.6, "500 eV": 3.66, "1000 eV": 2.32}, "its_peak": {"eV": 106, "Å²": 6.21}, "BEB_rate_coefficient_for_Maxwellian_electrons_m³_per_s": {"kT = 2 eV": 2.7e-17, "kT = 3 eV": 3.7e-16, "kT = 5 eV": 3.8e-15, "kT = 10 eV": 2.8e-14}, "agreement": "Its first level, at 11.67 eV, is 2% above ωB97M-V's vertical ionisation energy. Its peak is 18% above that on Hartree–Fock's levels, and its rate at kT = 3 eV is 38% above theirs."}, "in_ωB97M-V": {"dipole_moment_D": 2.24, "mean_polarisability_Å³": 4.41}, "atoms_in_ωB97X-D3(BJ)_Å": "Ge 0.000 0.000 0.000; F -0.901 -1.469 -0.059; F -1.151 1.283 -0.060; F 0.728 0.065 1.562", "run_times": ["ωB97X-D3(BJ) relaxations of a neutral species, with its vibrations, and its single points in four functionals and with spin–orbit coupling, and its ions at that structure, its Hartree–Fock orbitals and its dipole in small fields, in PySCF (4 atoms): 190 s on 4 vCPUs (AMD EPYC).", "ωB97X-D3(BJ) single points of a neutral and its cation, with the neutral's Hartree–Fock orbitals and G0W0 levels, in PySCF (4 atoms): 39 s on 4 vCPUs (Intel Xeon)."]}